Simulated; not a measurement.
{"formula": "Cm6HfO12", "space_group": "R-3", "property": "relaxed structure and formation energy", "method": {"name": "r²SCAN", "program": "dft", "known_error": "On compounds of Pa to Cm in our tests, with or without rVV10, it missed over 50 measured formation enthalpies by 0.07 to 0.08 eV per atom and 147 volumes by 2.2% on average."}, "notes": ["DFT took every step of the relaxation. No distortion of lower symmetry was looked for, except any that an order of spins or orbitals brings, so the crystal may be unstable against one.", "The values with spin–orbit coupling rest on a further run, with no atom moved and the spins started along c. All the others leave it out. With Pa to Cm we haven't tested the coupling's effect on the formation energy against measurement, and it can differ much between functionals and between programs.", "The hull is built from a list of measured and predicted phases of these elements, in the same method. Most of those were relaxed by a learned potential and then loosely by DFT, which in a few left the potential's cell as it was.", "In our tests the cohesive energies of 22 transition metals missed by 0.4 eV per atom on average, and a compound carries its elements' errors in proportion.", "In our tests the cohesive energies of Th to Cm missed by up to 1 eV per atom.", "The density takes Cm's mass number as 247.", "The states at the Fermi level are averaged over about 0.1 eV.", "A label such as O1 counts that element's sites, in the structure's order.", "Our list of phases has no other structure of this formula, so none was compared.", "Nearly all the compounds of Cm from which the hull is built are copies of like elements' compounds, so a missing competing phase is likelier than usual.", "A partly filled 5f shell has several states in r²SCAN, and a calculation can end in one that is up to 0.1 eV per atom above the lowest, with another gap and another ranking of the magnetic orders.", "The moments on curium are the spins alone, without the orbital moment, which opposes the spin and is usually as large or larger. The real moments on curium, and their order, may be quite different, or they may vanish.", "Curium has no stable isotope, so this crystal is radioactive.", "r²SCAN can choose the wrong magnetic order in a metal."], "caution": "Some of these results are doubtful; see the notes after them.", "values": {"formation_energy_eV_per_atom": -3.445, "energy_above_hull_meV_per_atom": 0, "cohesive_energy_eV_per_atom": 6.77, "band_gap_eV": 0.0, "states_at_fermi_level_per_eV_per_atom": 0.35, "unenhanced_sommerfeld_coefficient_mJ_per_K2_per_mol_of_atoms": 0.82, "density_g_per_cm3": 11.05, "volume_Å3_per_atom": 14.65, "magnetic_order": "ferromagnetic", "kind_of_order_is_decided_in_this_method": true, "net_moment_μB_per_formula_unit": 40.0, "formation_energy_with_spin_orbit_eV_per_atom": -3.459, "band_gap_with_spin_orbit_eV": 0.0, "states_at_fermi_level_with_spin_orbit_per_eV_per_atom": 0.47, "dimensions_of_bonding": 3, "is_polar": false, "nearest_neighbours_Å": {"Hf–O": 2.1, "Cm–O": 2.25}, "neighbours": {"Cm": "7 O at 2.25 to 2.57 Å", "Hf": "6 O at 2.10 Å [HfO₆ octahedron, angles 82 to 98°]", "O1": "4 Cm at 2.25 to 2.46 Å", "O2": "1 Hf at 2.10 Å and 3 Cm (1 at 2.34, 1 at 2.37 and 1 at 2.57 Å)"}, "shortest_distances_of_other_pairs_Å": {"Cm–Hf": 3.63, "Cm–Cm": 3.64}, "lowest_mixture_of_other_formulas": [{"formula": "Cm7O12", "space_group": "R-3", "share_of_atoms": 0.667, "formation_energy_eV_per_atom": -3.306, "structure_is_by_analogy": true}, {"formula": "Cm2Hf2O7", "space_group": "Fd-3m", "share_of_atoms": 0.289, "formation_energy_eV_per_atom": -3.713, "structure_is_by_analogy": true}, {"formula": "Cm2O3", "space_group": "Ia-3", "share_of_atoms": 0.044, "formation_energy_eV_per_atom": -3.499, "structure_is_by_analogy": true}], "energy_above_that_mixture_meV_per_atom": -12}, "structure": {"cell": {"a": 10.041, "c": 9.568}, "sites": [["Cm", "18f", 0.0497, 0.2597, 0.6544], ["Hf", "3a", 0, 0, 0], ["O", "18f", 0.0355, 0.2226, 0.3998], ["O", "18f", 0.0393, 0.1986, 0.8915]], "relaxed_in": "r²SCAN", "before_relaxation": {"source": "a guess, made by putting other elements into another crystal's structure, with its cell estimated from like compounds, by learned potentials and a fit to DFT's volumes", "space_group": "R-3", "cell": {"a": 10.028, "c": 9.468}, "sites": [["Cm", "18f", 0.0496, 0.2566, 0.656], ["Hf", "3a", 0, 0, 0], ["O", "18f", 0.0368, 0.2243, 0.4008], ["O", "18f", 0.0424, 0.1987, 0.8915]]}}, "notes_on_the_results": {"notes": ["Through its 7 O, Cm shares edges with 8 Cm and 1 Hf, and corners with 2 Cm and 1 Hf. Through its 6 O, Hf shares edges with 6 Cm, and corners with 6 Cm.", "The formation energy is relative to antiferromagnetic distorted double hcp Cm, hcp Hf and O₂ molecules.", "The relaxed crystal is itself among the listed phases, one built by analogy with a form of Pu₆HfO₁₂.", "r²SCAN puts the filled 5f levels of curium too high and the empty ones too low, which can close a gap, and then makes its magnetic order unreliable. Such salts are usually insulators, so the real crystal may well have a gap."]}, "run_times": {"relaxation_and_ground_state": ["r²SCAN single point (19 atoms, 54 k-points, spin-polarised): 59 s on 4 vCPUs (Intel Xeon).", "r²SCAN single point, 16 runs (spin-polarised): from 14 s (19 atoms, 81 k-points, light settings) to 4.5 min (76 atoms, 32 k-points, light settings) on 16 vCPUs, summing to 20 min.", "r²SCAN single point (76 atoms, 128 k-points, spin-polarised): 30 min on 32 vCPUs (Intel Xeon).", "r²SCAN relaxation, 3 runs (spin-polarised): from 3.0 min (38 atoms, 80 k-points, 6 steps) to 34 min (76 atoms, 48 k-points, 7 steps) on 16 vCPUs (Intel Xeon), summing to 40 min.", "r²SCAN single point with band energies, 3 runs (19 atoms, 8×8×8 k-mesh, spin-polarised): from 1.8 min (bands at 15 k-points) to 2.3 min (bands at 156 k-points) on 16 vCPUs (Intel Xeon), summing to 5.9 min.", "r²SCAN single point with density of states (19 atoms, 81 k-points, 648-point k-mesh for the density of states, spin-polarised): 58 s on 16 vCPUs (Intel Xeon).", "r²SCAN+SOC single point with density of states (19 atoms, 81 k-points, 648-point k-mesh for the density of states): 6.4 min on 16 vCPUs (Intel Xeon).", "Together these used 36 vCPU-hours."]}}